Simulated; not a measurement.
{"formula": "Ba3Sr4O7", "space_group": "Immm", "property": "spin–orbit splittings at the band edges", "method": {"name": "r²SCAN with spin–orbit coupling", "program": "dft", "known_error": "In our tests on 11 semiconductors with no atom heavier than tellurium, r²SCAN's split-off energies were typically 5% under the measured ones (in Carrier and Wei, arXiv:cond-mat/0403409), while its gaps are usually too narrow, and its spin splittings have had only one test against measurement (Sakano et al., arXiv:1205.3005)."}, "notes": ["The bands, and so the gap, were made self-consistent with spin–orbit coupling, with no atom moved.", "The crystal has an inversion, which with time reversal keeps every level twofold, so no band's spins are split.", "Coordinates of k are in the reciprocal axes of the conventional cell.", "The remaining notes are on the crystal's structure and ground state.", "The gap in r²SCAN is typically 20 to 30% too narrow, by our tests."], "structure": {"cell": {"a": 3.763, "b": 5.337, "c": 26.465}, "sites": [["Ba", "2a", 0, 0, 0], ["Ba", "4i", 0, 0, 0.1451], ["Sr", "4i", 0, 0, 0.2852], ["Sr", "4i", 0, 0, 0.4282], ["O", "2d", 0.5, 0, 0.5], ["O", "4j", 0.5, 0, 0.0735], ["O", "4j", 0.5, 0, 0.2221], ["O", "4j", 0.5, 0, 0.3596]], "relaxed_in": "r²SCAN", "starting_structure": "a calculated one from the Materials Project"}, "values": {"r²SCAN_gap_without_the_coupling_eV": 2.88, "r²SCAN_gap_with_the_coupling_eV": 2.82, "valence_top_at": "zone-boundary point k = (0.5, 0, 0.5)", "conduction_bottom_at": "zone-boundary point k = (0, 0, 1)", "valence_spin_splitting_meV": 0, "valence_spin_splitting_coefficient_α_eV_Å": 0, "conduction_spin_splitting_meV": 0, "conduction_spin_splitting_coefficient_α_eV_Å": 0}, "ground_state": {"method": "r²SCAN", "program": "dft", "energy_above_hull_meV_per_atom": 36, "magnetic_order": "none"}, "notes_on_the_results": {"notes": ["Without the coupling, the valence edge at the zone-boundary point k = (0.5, 0, 0.5) has three levels within 116 meV. With it, the second pair of levels there lies 78 meV lower than the first, and the third 162 meV lower. The closest fit to one threefold level has a split-off energy of 94 meV. That doesn't count as a value, since without the coupling another level lies only 13 meV beyond them, and may be among those pairs.", "Without the coupling, the conduction edge isn't a threefold level that lies clear of the other bands, so it gets no split-off energy."]}, "run_times": {"this_property": ["r²SCAN+SOC single point with band energies (14 atoms, 48 k-points, with a search for the band edges): 3.6 min on 16 vCPUs (Intel Xeon)."]}}